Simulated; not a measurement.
{"formula": "La3Ga2Sn3", "space_group": "Cmcm", "property": "Mössbauer parameters", "of": {"nucleus": "119Sn"}, "method": {"name": "r²SCAN", "program": "dft", "known_error": "In our tests its isomer shifts missed 27 measured ones by 0.12 mm/s on average, and its splittings were typically a quarter off, and too large for tin(II)."}, "notes": ["The parameters are for atoms at rest. Velocities are for the γ ray of 23.87 keV. The splitting has the sign of eQVzz, for the excited level's tabulated quadrupole moment Q of −132 mb (Stone, IAEA, INDC(NDS)-0833, 2021). A site's number counts its element's sites in the structure's order.", "The isomer shift is against CaSnO₃ or SnO₂, from the density at the nucleus by a straight line that is fitted to the measured shifts of 27 sites. How well it ranks similar crystals hasn't been tested.", "Spin–orbit coupling is left out, which can move the gradients at and beside Sn. In our tests it moved some heavy elements' by next to nothing, and Bi's in Bi₂Se₃ by over half."], "values": {"sites": {"Sn1": {"isomer_shift_mm_per_s": 2.11, "quadrupole_splitting_mm_per_s": 0.94, "Vzz_1e21_V_per_m2": -11.0, "asymmetry": 0.42, "Vzz_axis": "along c"}, "Sn2": {"isomer_shift_mm_per_s": 2.0, "quadrupole_splitting_mm_per_s": -0.8, "Vzz_1e21_V_per_m2": 9.18, "asymmetry": 0.53, "Vzz_axis": "towards a neighbouring Sn"}}, "mean_isomer_shift_mm_per_s": 2.04}, "structure": {"cell": {"a": 10.301, "b": 8.311, "c": 10.269}, "sites": [["La", "4c", 0, 0.1409, 0.25], ["La", "8e", 0.2964, 0, 0], ["Ga", "8f", 0, 0.192, 0.5492], ["Sn", "4c", 0, 0.5332, 0.25], ["Sn", "8g", 0.1966, 0.79, 0.25]], "relaxed_in": "r²SCAN", "starting_structure": "a guess, made by putting other elements into another crystal's structure, and relaxing or resizing it with learned potentials"}, "ground_state": {"method": "r²SCAN", "program": "dft", "energy_above_hull_meV_per_atom": 14, "magnetic_order": "none"}, "notes_on_the_results": {"notes": ["By Löwdin's projections, Sn1's valence shell holds 1.35 s and 2.65 p electrons, of which the p orbital along the axis of Vzz holds 0.96 electrons, and the two across it 0.84 each on average; Sn2's valence shell holds 1.34 s and 2.79 p electrons, of which the p orbital along the axis of Vzz holds 0.84 electrons, and the two across it 0.97 each on average. These counts move charge from anions to cations, so they compare only between sites with like neighbours, and to about 0.03 electron. In our tests an imbalance of under 0.2 electron followed the gradient poorly. In a few test crystals an s electron was worth about +3.6 mm/s of shift, and a p electron −0.4."]}, "run_times": {"this_property": ["r²SCAN single point with electric field gradients, 2 runs (16 atoms): 16 s (192 k-points) and 22 s (500 k-points) on 16 vCPUs (AMD EPYC).", "r²SCAN single point (16 atoms, 192 k-points): 21 s on 16 vCPUs (AMD EPYC).", "Together these used 16 vCPU-minutes."]}}